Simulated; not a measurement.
{"material": "amorphous Sc₀.₅Si₀.₅O₁.₀₇N₀.₄₆ on 4H-SiC", "family": "amorphous insulators on GaN and silicon carbide", "design": {"channel": "4H-SiC", "host": "Sc", "guest": "Si", "share": 0.5, "nitrogen": 0.3}, "what": "band alignment of amorphous Sc₀.₅Si₀.₅O₁.₀₇N₀.₄₆ on 4H-SiC(0001)", "method": "The line-up is the mean of 10 stacks in r²SCAN, and the insulator's edges are the median of 6 vibrating cells in dielectric-dependent PBE0. All were quenched with the learned potential PET-MAD. The channel's edges are HSE06's, with spin–orbit coupling. The code is our DFT code, but for the channel's lattice and spin–orbit shift and the permittivity, which are VASP's. The interfaces are abrupt, with no interlayer. A stack has a gap if r²SCAN gives it over 0.3 eV at its one k-point. The others are averaged in, and the barriers are unsound if they are the majority. The optical permittivity is from r²SCAN in VASP.", "check_against_measurements": {"summary": "Barriers for holes were compared with 18 photoemission values from three groups, mostly of simple oxides on GaN. A change of insulator within one group's values was 0.63 eV off, against 1.03 eV for predicting no change, but among the metal oxides alone it was hardly better than predicting no change. Barriers for electrons failed the same check (1.6 eV off, no better than no change), and oxynitrides, the interface's own dipole and the other properties are unchecked.", "properties": {"barrier for holes": {"bar": "missed, with an error in a change of 0.63 eV, where 0.5 was allowed and predicting no change gives 1.03", "least_change_taken_as_resolved": "0.65 eV"}}, "failed": {"barrier for electrons": "an error in a change of 1.63 eV, against a bar of 0.50 and 1.60 for predicting no change"}}, "known_limit": "Against 12 measured cases on GaN and SiC, ten of this method's conduction edges were within about 0.8 eV, as often high as low. MgO's was about 3 eV too low, and that of an oxide of Al and Ti 1.5 eV too high. So a change in the barrier for electrons between insulators was no better than predicting none.", "caveats": ["By our own rule, a cell is partly crystallised if its cations' strongest Bragg peak is over half a perfect crystal's. Glassy ones have 0.15 to 0.4 of it, and some lie between.", "The hybrid's gaps of these glasses can miss those of real films by about 2 eV either way. Silica's is 9.9 eV against a measured 8.9 (Afanas'ev and Stesmans, 2000), and MgO's barriers on GaN are 2.3 eV for holes and 0.1 for electrons, against a measured 1.2 and 2.8 (Supardan and colleagues, 2019)."], "against_photoemission": "This very pair wasn't compared. In the check's SiO₂ on 4H-SiC, the insulator's conduction edge over the channel's valence edge is 0.13 eV above one group's measured value, and the barrier for holes is 0.88 eV above one group's measured value. Nitrogen moves the valence edge, and this design may miss by another amount.", "percent_of_stacks_with_a_gap": 100.0, "channel_gap_ev": 3.137, "values": {"electron_barrier_ev": 1.366, "hole_barrier_ev": 1.121, "insulator_gap_ev": 5.624, "density_g_cm3": 3.062, "optical_permittivity": 3.646}, "standard_errors_of_sampling": {"electron_barrier_ev": 0.189, "hole_barrier_ev": 0.193, "insulator_gap_ev": 0.062, "density_g_cm3": 0.047, "optical_permittivity": 0.061}, "partly_crystallised_but_counted_with_the_rest": {"stacks": "0 of 10", "cells_of_the_glass": "0 of 6"}, "definitions": "The barrier for holes is the channel's valence edge less the insulator's, and that for electrons is the insulator's conduction edge less the channel's. By our own rule, the glass's valence edge passes over one filled level for every 20 anions, which in oxides usually puts it 0.2 to 0.7 eV under the highest, and with nitrogen can put it further. Its conduction edge passes over up to as many empty levels that are spread over fewer than ten atoms.", "run_times": ["r²SCAN and HSE06 on the channel's crystal in our DFT code (8 atoms): 8 s on 16 vCPUs (Intel Xeon).", "melt, quench and vibrations of the glass with PET-MAD, 6 runs (116 atoms): 2,148 to 4,333 s each on 4 vCPUs (AMD EPYC).", "r²SCAN relaxation of the glass in our DFT code, 6 runs (116 atoms): 137 to 401 s each on 16 vCPUs (AMD EPYC, Intel Xeon).", "levels of the glass in our DFT code, once with HSE06 and twice with dielectric-dependent PBE0, 6 runs (116 atoms): 233 to 393 s each on 16 vCPUs (AMD EPYC, Intel Xeon).", "melt and quench of the insulator on the channel with PET-MAD, 10 runs (289 atoms): 1,191 to 6,418 s each on 16 vCPUs (AMD EPYC, Intel Xeon).", "r²SCAN relaxation of the stack in our DFT code, 10 runs (385 atoms): 207 to 431 s each on 16 vCPUs (Intel Xeon)."]}